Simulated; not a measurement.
{"formula": "YCuMnTe3", "space_group": "Cmcm", "property": "electric field gradients and quadrupole couplings", "method": {"name": "r²SCAN+rVV10", "program": "dft", "known_error": "In our tests on 74 crystals, none a known magnet or with a U, 83 quadrupole couplings lay typically 10% from the measured ones, but small ones can be far off, and in four salts with nearly degenerate d orbitals Fe's Mössbauer splittings were mostly 1.6 to 3 times too large."}, "notes": ["The gradients are for atoms at rest. Vzz is the tensor's principal value of largest size. A coupling is the size of eQVzz/h, for the isotope's tabulated quadrupole moment Q (Stone, IAEA, INDC(NDS)-0833, 2021). A site's number counts its element's sites in the structure's order.", "Spin–orbit coupling is left out, which can move the gradients at and beside Te. In our tests it moved some heavy elements' by next to nothing, and Bi's in Bi₂Se₃ by over half.", "The gradients are those of the magnetic state, whose order, uneven filling of the orbitals or slight distortion can give a site a gradient or an asymmetry that the structure's symmetry forbids. Where it makes a site's atoms differ, the largest is given. An NQR line leaves out the hyperfine field of that order, which would split it.", "The remaining notes are on the crystal's structure and ground state.", "The ground state's two gaps alone don't show whether spin–orbit coupling has inverted the bands.", "Without a U, the gap in r²SCAN+rVV10 of a compound with moments on an open d shell can be several times too narrow.", "With spin–orbit coupling a gap in r²SCAN+rVV10 is usually too narrow, unless the bands are inverted, so it needn't be nearer the real one than the gap without.", "r²SCAN+rVV10 can choose the wrong magnetic order, or give one to a crystal that really has none."], "caution": "Some of these results are doubtful; see the notes after them.", "values": {"sites": {"Y": {"Vzz_1e21_V_per_m2": -1.08, "asymmetry": 0.98}, "Cu": {"Vzz_1e21_V_per_m2": 1.02, "asymmetry": 0.88, "Vzz_axis": "along c", "isotope": "63Cu", "quadrupole_coupling_size_MHz": 5.42, "highest_NQR_line_MHz": 3.04}, "Mn": {"Vzz_1e21_V_per_m2": 6.13, "asymmetry": 0.5, "isotope": "55Mn", "quadrupole_coupling_size_MHz": 48.9, "highest_NQR_line_MHz": 14.0}, "Te1": {"Vzz_1e21_V_per_m2": -16.9, "asymmetry": 0.49}, "Te2": {"Vzz_1e21_V_per_m2": -13.6, "asymmetry": 0.9}}}, "structure": {"cell": {"a": 4.131, "b": 14.502, "c": 11.302}, "sites": [["Y", "4a", 0, 0, 0], ["Cu", "4c", 0, 0.479, 0.25], ["Mn", "4c", 0, 0.8669, 0.25], ["Te", "4c", 0, 0.0857, 0.25], ["Te", "8f", 0, 0.3527, 0.0742]], "relaxed_in": "r²SCAN+rVV10", "starting_structure": "a calculated one from the Open Quantum Materials Database"}, "ground_state": {"method": "r²SCAN+rVV10", "program": "dft", "energy_above_hull_meV_per_atom": 83, "magnetic_order": "antiferromagnetic"}, "notes_on_the_results": {"notes": ["By Löwdin's projections, Cu's d orbitals hold 9.78 electrons, and dxy + dx²−y² − (dxz + dyz)/2 − dz² is −0.04, with z along the axis of Vzz. These counts move charge from anions to cations, so they compare only between sites with like neighbours, and to about 0.03 electron. A positive imbalance makes Vzz more positive, but uneven p orbitals, which aren't counted, often outweigh it.", "Where the asymmetry is near 1, Vzz's sign and axis say little."]}, "run_times": {"this_property": ["r²SCAN+rVV10 single point with electric field gradients (12 atoms, 108 k-points, spin-polarised): 54 s on 16 vCPUs (AMD EPYC).", "r²SCAN+rVV10 single point (12 atoms, 108 k-points, spin-polarised): 62 s on 16 vCPUs (AMD EPYC).", "Together these used 31 vCPU-minutes."]}}